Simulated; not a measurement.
{"film": "hydrogenated amorphous silicon carbide (SiC:H) with 42% H", "gas": "O₂", "method": "Plane-wave PAW DFT in VASP 6.6.1, at Γ, in fixed periodic cells with one neutral molecule or atom of the gas. The learned potential PET-MAD-S 1.6, with D3, proposed the sites and paths, and chose the optimiser's steps. It knows no spin, so it was shown N₂ in place of O₂. The search can therefore miss places where O₂ takes an electron from the film or reacts with it. Any structure here was then relaxed on r²SCAN+rVV10's own forces, with a cutoff of 400 eV and VASP's standard PAW datasets for most non-metals. Those settings also gave the vibrations, and leave multiple bonds such as N₂'s about 1% too long. Energies are single points at those structures, with more accurate datasets and a cutoff of 600 eV, in r²SCAN+rVV10, rev-vdW-DF2, PBE0-D3(BJ) and r²SCAN. The last lacks long-range dispersion, and any of them may prefer another site or path than the first's. O₂ is held in its triplet. Energies have no zero-point or thermal term, unless they say so.", "cells": "The film is modelled by 5 periodic cells, with no surface, which were chosen from 12 for a low energy and a wide gap. Each was built from chosen groups, with no dangling bond, by Wooten, Winer and Weaire's bond switching on our own rough springs, at a chosen 1.95 g/cm³, so its chemistry is assumed, and a deposited film has more defects. The learned potential PET-MAD-S 1.6 then relaxed each, with or without a brief anneal, and kept whichever of 70 or more local disturbances lowered it, and r²SCAN+rVV10 relaxed it to zero stress. This case tried 5 of them, with their atoms relaxed again in VASP.", "check_against_measurements": "This case has no verdict of its own. r²SCAN+rVV10's medians, with zero-point energy, were compared with measurements by marks that were set beforehand. Plain, melt-quenched amorphous SiO₂ passes, against silica glass. For He, Ne, H₂, O₂, Ar and N₂ the barriers to diffusion are off by 0.11 eV (14%) on average, and the permeabilities, at 200 to 1,000 °C, by a factor of 5. With Kr too, the permeabilities' activation energies are off by 0.16 eV (19%). Ar's barriers are too high, and O₂'s and N₂'s too low. SiO₂ of ordinary density that was built by bond switching is too open: its permeabilities are about 30 times too high, and their activation energies just miss their mark of 25%. A looser set of four barriers to diffusion, whose real films may differ from these cells, is off by 44%, and misses its mark of 35%. He's in amorphous ZrSiO₄ is within 1%, and water's is too low by under 10% in SiO₂ and by about a quarter in porous SiCOH, but H₂'s in hydrogenated carbon is six times too high. Against membranes that probably have pores or defects, with no mark, the activation energies of He and H₂ in SiC:H are six to eight times too high, and in the most methylated SiCOH, He's is about 20% too high and CO₂'s a third of the measured one. So a deposited film may pass a gas far more easily than these cells do.", "known_errors": "These are of the barrier to permeation in r²SCAN+rVV10, with percentages of the values' mean size. A case's cells scatter by 0.42 eV (37%) on average, as a standard deviation, so a median of five is itself rough. In cells of 22 films, nearly all of light elements, eight k-points or single points in a second code (our DFT code) each moved it by under 0.01 eV (under 1%) on average. Relaxing at the final settings moved it by 0.02 eV (1%), mostly through one cell that fell by a fifth. In the learned potential, eight copies of the cell with one molecule lowered it by 0.04 eV (3%) on average, and by up to 0.12 eV, in the 20 that converged. A harder search from another seed gave the same value, to 0.03 eV, in 24 of 28 cells, a lower one in two, a higher one in one, and no path in one. ", "film_alone": {"atoms_in_a_cell": {"Si": 40, "C": 44, "H": 60}, "density_g_per_cm3": 1.96, "median_gap_at_Γ_eV": {"r²SCAN+rVV10": 3.07, "rev-vdW-DF2": 2.79, "PBE0-D3(BJ)": 4.47, "r²SCAN": 3.1}}, "definitions": "A cell's path is the lowest that was found on which the gas can go on without end, in any one direction, through the periodic film. A window is a narrow place between two voids, and a top is a maximum of the energy along a path. The barrier to permeation is the highest top's energy minus the free gas's, and is negative where the whole path lies below that. The barrier to diffusion is that top's energy minus the cell's lowest site's, for a gas that has come to equilibrium among the sites. The gas has to stay whole, with no new covalent bond, though it may bind to a metal's ion, and H₂O, NH₃, HF and H₂ to any cation. Nothing here includes pinholes, cracks, grain boundaries, pores wider than a cell or transport after a reaction, any of which can carry far more in a real film. The potential searched the windows, dropping any hop in which the gas reacts, and it alone shows that a path joins up. DFT converged those of its tops that could be the highest, and their rivals, and then relaxed to both sides of the highest. A ring is a loop of the film's bonds at that top. The gas is followed in straight lines from the top to the minima on both sides, and may cross the smallest ring well before or after the top, which counts only if that ring is still whole. A larger ring is also named if one was found around the gas at the top. A top's lowest vibration is taken for the one along the path, and is left out. The gas's vibrations are harmonic, with the film held. One whose force constant is negative or under 0.05 eV/Å² is listed as soft, and is raised to that wherever it's used. The film's strain energy is that of its atoms as they stand, with the gas taken away, minus the relaxed film's. Two of the film's atoms count as bonded up to 0.33 Å beyond their covalent radii's sum, but not a metal to a metal, Si or Ge, nor two cations that only share an edge. A bond is listed as broken or made only if their distance also changes by more than 0.5 Å.", "cells_with_a_value": 5, "doubts": ["Some of these results are doubtful; see the notes after them."], "median_barrier_to_permeation_eV": {"r²SCAN+rVV10": 1.5, "rev-vdW-DF2": 1.48, "PBE0-D3(BJ)": 1.67, "r²SCAN": 1.76}, "methods_with_dispersion_agree_on_that": {"on_the_sign": true, "spread_eV": 0.19, "as_a_percent_of_r²SCAN+rVV10's": 13}, "median_barrier_to_diffusion_eV": {"r²SCAN+rVV10": 1.43, "rev-vdW-DF2": 1.31, "PBE0-D3(BJ)": 1.51, "r²SCAN": 1.43}, "r²SCAN+rVV10's_medians_with_the_gas's_zero-point_energy_eV": {"permeation": 1.55, "diffusion": 1.43}, "rough_permeability": {"about": "By transition-state theory at each cell's highest top alone: (kT/h) × (q_top/q_gas) × exp(−E/kT) × L²/(3V) ÷ RT. E is the barrier to permeation with no zero-point energy, L the path's repeat and V the cell's volume. q_top is the partition function of the gas's vibrations there, less the lowest, and q_gas the free ideal gas's in a unit volume, both from the bottoms of their wells. Every method takes r²SCAN+rVV10's vibrations. For a dilute gas, the flux through a film is this times the difference in pressure, divided by the thickness. It leaves out other paths and tops, tunnelling, the film's own motion and any change in the film on heating. It's therefore uncertain by a power of ten at best, and by many where the barrier is high, the film is cold or the cells differ.", "median_log10_of_mol_per_m_s_Pa": {"25 °C": {"r²SCAN+rVV10": -41.8, "rev-vdW-DF2": -41.3, "PBE0-D3(BJ)": -44.4, "r²SCAN": -46.2}, "200 °C": {"r²SCAN+rVV10": -32.1, "rev-vdW-DF2": -31.8, "PBE0-D3(BJ)": -33.7, "r²SCAN": -34.9}, "400 °C": {"r²SCAN+rVV10": -27.2, "rev-vdW-DF2": -26.9, "PBE0-D3(BJ)": -28.1, "r²SCAN": -29.0}}, "r²SCAN+rVV10's_in_each_cell": {"25 °C": [-41.8, -42.2, -28.6, -42.3, -29.6], "200 °C": [-32.1, -32.3, -23.6, -32.3, -24.3], "400 °C": [-27.2, -27.3, -21.0, -27.2, -21.5]}}, "by_cell": {"cell 1": {"search": "The potential tried 72 windows and relaxed 33 hops among 17 sites, in 37,495 force calls. The path repeats after 10.9 Å. DFT was run at 1 of its 3 tops, and at 2 of rival paths.", "highest_top": {"energy_above_the_free_gas_eV": {"r²SCAN+rVV10": 1.5, "rev-vdW-DF2": 1.48, "PBE0-D3(BJ)": 1.68, "r²SCAN": 1.76}, "r²SCAN+rVV10": {"it_is": "a converged saddle", "zero-point_energy_above_the_free_gas's_eV": 0.05, "gas's_wavenumbers_per_cm": [180, 220, 300, 330, 1410], "gas's_bonds_Å": [1.251], "nearest_contacts_Å": "O···H 1.87, O···H 1.92, O···H 2.03, O···H 2.19, O···H 2.30, O···H 2.44", "gas's_Bader_charge": -0.26, "gas's_share_of_its_free_spin": 0.86, "from_its_centre_to_the_untouched_film's_nearest_atom_Å": 1.66, "film's_largest_move_Å": "H 0.47", "film's_strain_energy_eV": 0.49, "film's_bonds_changed": "none", "gas's_atoms_from_its_centre_Å": "O -0.43 0.44 -0.10; O 0.43 -0.44 0.10", "film's_atoms_within_4_Å_of_that_centre": "H 0.68 -0.29 -1.74; H 1.10 1.49 -0.58; H -0.47 1.12 1.81; H -2.45 -0.20 0.45; C 0.20 -0.63 -2.65; C -0.15 -1.63 2.20; Si 0.08 0.13 2.74; H -1.90 1.04 -1.77; Si -1.24 -2.36 0.90; H -0.20 2.04 -1.94; H 2.48 1.30 0.45; C 2.13 1.83 -0.45; C -2.69 -1.26 0.49; Si -1.53 0.11 -2.85; C -0.58 -3.22 -0.62; H 2.86 -0.37 -1.70; Si -0.61 -2.30 -2.38; H 2.47 0.33 2.46; H 0.47 2.75 2.36; Si 2.93 1.08 -2.03; C 1.80 0.55 3.30; C -2.36 -1.55 -2.56; H -2.80 1.30 2.25; C -0.20 2.94 -2.55; H -3.43 -1.39 1.29"}}, "barrier_to_diffusion_eV": {"r²SCAN+rVV10": 1.66, "rev-vdW-DF2": 1.6, "PBE0-D3(BJ)": 1.66, "r²SCAN": 1.64}, "the_step_across_that_top_in_r²SCAN+rVV10": {"gas's_move_Å": 8.4, "film's_largest_move_Å": 0.2, "smallest_ring_found_that_the_gas_passes_through": "Si₉C₉", "top_above_the_minima_on_its_two_sides,_at_the_relaxations'_settings_eV": [1.48, 1.64]}}, "cell 2": {"search": "The potential tried 71 windows and relaxed 17 hops among 20 sites, in 26,070 force calls. The path repeats after 10.9 Å. DFT was run at 1 of its 5 tops, and at 0 of rival paths. It found a dip beside the highest, and so searched on beyond that.", "highest_top": {"energy_above_the_free_gas_eV": {"r²SCAN+rVV10": 1.53, "rev-vdW-DF2": 1.48, "PBE0-D3(BJ)": 1.79, "r²SCAN": 1.79}, "r²SCAN+rVV10": {"it_is": "a converged saddle", "zero-point_energy_above_the_free_gas's_eV": 0.04, "gas's_wavenumbers_per_cm": [190, 220, 270, 290, 1310], "gas's_bonds_Å": [1.256], "nearest_contacts_Å": "O···H 2.11, O···H 2.17, O···H 2.26, O···H 2.30, O···H 2.32, O···Si 2.34", "gas's_Bader_charge": -0.34, "gas's_share_of_its_free_spin": 0.81, "from_its_centre_to_the_untouched_film's_nearest_atom_Å": 1.46, "film's_largest_move_Å": "H 0.68", "film's_strain_energy_eV": 0.68, "film's_bonds_changed": "none", "gas's_atoms_from_its_centre_Å": "O -0.14 0.58 -0.21; O 0.14 -0.58 0.21", "film's_atoms_within_4_Å_of_that_centre": "H 1.86 0.08 -0.83; H 0.43 1.18 1.80; H 0.09 -0.62 -2.11; H -1.66 -0.47 -1.58; C -2.38 -0.59 -0.77; Si -1.79 -1.86 0.50; H -0.29 -1.18 2.41; H 0.17 -2.80 -0.62; Si 2.76 0.85 0.00; C -1.33 -1.48 2.28; Si -2.85 1.10 0.02; H 2.29 -0.88 1.84; Si -0.62 2.13 2.15; C 0.65 -0.67 -3.04; H 2.20 0.77 2.28; H 1.70 -0.48 -2.77; C -1.80 2.67 0.76; C -0.85 -3.16 -0.49; C 2.85 0.05 1.76; H -1.48 2.47 -1.94; H 1.76 2.71 1.35; C 2.44 2.63 0.50; Si -2.41 -0.03 2.79; H 2.07 3.25 -0.32"}}, "barrier_to_diffusion_eV": {"r²SCAN+rVV10": 1.43, "rev-vdW-DF2": 1.31, "PBE0-D3(BJ)": 1.51, "r²SCAN": 1.43}, "the_step_across_that_top_in_r²SCAN+rVV10": {"gas's_move_Å": 2.7, "film's_largest_move_Å": 0.7, "smallest_ring_found_that_the_gas_passes_through": "Si₁₂C₁₂", "top_above_the_minima_on_its_two_sides,_at_the_relaxations'_settings_eV": [0.87, 0.2]}}, "cell 3": {"search": "The potential tried 71 windows and relaxed 11 hops among 17 sites, in 19,119 force calls. The path repeats after 11.3 Å. DFT was run at 1 of its 2 tops, and at 1 of rival paths.", "highest_top": {"energy_above_the_free_gas_eV": {"r²SCAN+rVV10": 0.75, "rev-vdW-DF2": 0.87, "PBE0-D3(BJ)": 0.81, "r²SCAN": 0.97}, "r²SCAN+rVV10": {"it_is": "a converged saddle", "zero-point_energy_above_the_free_gas's_eV": 0.04, "gas's_wavenumbers_per_cm": [120, 160, 200, 230, 1600], "gas's_bonds_Å": [1.226], "nearest_contacts_Å": "O···H 2.06, O···H 2.16, O···H 2.22, O···H 2.33, O···H 2.35, O···H 2.50", "gas's_Bader_charge": -0.08, "gas's_share_of_its_free_spin": 0.97, "from_its_centre_to_the_untouched_film's_nearest_atom_Å": 1.3, "film's_largest_move_Å": "H 1.36", "film's_strain_energy_eV": 0.34, "film's_bonds_changed": "none", "gas's_atoms_from_its_centre_Å": "O -0.03 -0.04 0.61; O 0.03 0.04 -0.61", "film's_atoms_within_4_Å_of_that_centre": "H 0.82 -1.95 0.06; H -1.79 -1.12 0.58; H 0.79 2.02 0.50; H 2.21 1.04 0.09; H -2.12 0.74 -1.17; C 1.75 2.03 -0.01; H -1.36 1.42 1.88; H 1.55 2.18 -1.08; H 1.04 1.41 2.38; H -0.20 -1.33 -2.78; C -2.13 -2.13 0.79; C -2.13 0.62 -2.25; H -1.42 1.35 -2.68; H -0.74 3.30 -0.19; H -1.61 -2.47 1.70; Si -1.66 -1.06 -2.95; Si 1.31 -3.31 -0.18; H 1.95 -2.21 -2.10; Si -0.92 2.80 2.24; H -3.79 -0.04 -0.40; C 0.85 2.36 2.89; H 3.13 0.33 2.27; Si -1.88 -3.35 -0.58"}}, "barrier_to_diffusion_eV": {"r²SCAN+rVV10": 1.01, "rev-vdW-DF2": 1.09, "PBE0-D3(BJ)": 0.96, "r²SCAN": 1.0}, "the_step_across_that_top_in_r²SCAN+rVV10": {"gas's_move_Å": 7.2, "film's_largest_move_Å": 0.5, "smallest_ring_found_that_the_gas_passes_through": "Si₁₃C₁₃", "top_above_the_minima_on_its_two_sides,_at_the_relaxations'_settings_eV": [1.01, 0.87]}}, "cell 4": {"search": "The potential tried 72 windows and relaxed 26 hops among 14 sites, in 27,658 force calls. The path repeats after 11.3 Å. DFT was run at 1 of its 3 tops, and at 3 of rival paths.", "highest_top": {"energy_above_the_free_gas_eV": {"r²SCAN+rVV10": 1.55, "rev-vdW-DF2": 1.54, "PBE0-D3(BJ)": 1.67, "r²SCAN": 1.78}, "r²SCAN+rVV10": {"it_is": "a converged saddle", "zero-point_energy_above_the_free_gas's_eV": 0.04, "gas's_wavenumbers_per_cm": [130, 180, 220, 340, 1490], "gas's_bonds_Å": [1.238], "nearest_contacts_Å": "O···H 1.79, O···H 2.11, O···H 2.13, O···H 2.14, O···H 2.37, O···H 2.49", "gas's_Bader_charge": -0.17, "gas's_share_of_its_free_spin": 0.91, "from_its_centre_to_the_untouched_film's_nearest_atom_Å": 1.55, "film's_largest_move_Å": "H 1.04", "film's_strain_energy_eV": 0.92, "film's_bonds_changed": "none", "gas's_atoms_from_its_centre_Å": "O 0.57 0.19 0.14; O -0.57 -0.19 -0.14", "film's_atoms_within_4_Å_of_that_centre": "H 1.66 -1.00 -0.63; H -0.65 1.83 -0.76; H 0.18 2.19 0.77; H 1.29 -1.41 1.37; C -0.14 2.60 -0.19; H -1.42 1.29 2.03; H -0.31 -1.07 -2.57; Si 0.12 -2.24 1.70; H 2.04 0.93 -1.72; H -1.67 -1.67 -1.62; C 1.96 -1.86 -1.24; C -1.56 -1.49 2.08; C -0.82 -1.98 -2.23; Si 0.47 -3.02 -1.32; Si -1.72 0.16 2.95; H -3.40 -0.42 0.49; H -0.89 3.35 0.04; H 2.36 0.08 2.77; C -0.06 -3.63 0.46; H -0.13 0.94 -3.62; Si -3.13 -1.72 1.14; H 3.02 2.26 0.13; C 2.80 0.83 -2.52; Si 1.24 3.48 -1.12"}}, "barrier_to_diffusion_eV": {"r²SCAN+rVV10": 1.87, "rev-vdW-DF2": 1.87, "PBE0-D3(BJ)": 1.92, "r²SCAN": 1.89}, "the_step_across_that_top_in_r²SCAN+rVV10": {"gas's_move_Å": 5.7, "film's_largest_move_Å": 1.1, "smallest_ring_found_that_the_gas_passes_through": "Si₉C₉", "top_above_the_minima_on_its_two_sides,_at_the_relaxations'_settings_eV": [1.85, 1.12]}}, "cell 5": {"search": "The potential tried 71 windows and relaxed 23 hops among 18 sites, in 25,807 force calls. The path repeats after 11.1 Å. DFT was run at 1 of its 6 tops, and at 1 of rival paths.", "highest_top": {"energy_above_the_free_gas_eV": {"r²SCAN+rVV10": 0.8, "rev-vdW-DF2": 0.9, "PBE0-D3(BJ)": 0.89, "r²SCAN": 1.05}, "r²SCAN+rVV10": {"it_is": "a converged saddle", "zero-point_energy_above_the_free_gas's_eV": 0.04, "gas's_wavenumbers_per_cm": [130, 170, 200, 260, 1580], "gas's_bonds_Å": [1.226], "nearest_contacts_Å": "O···H 1.99, O···H 2.09, O···H 2.09, O···H 2.30, O···H 2.35, O···H 2.40", "gas's_Bader_charge": -0.09, "gas's_share_of_its_free_spin": 0.96, "from_its_centre_to_the_untouched_film's_nearest_atom_Å": 1.66, "film's_largest_move_Å": "H 0.73", "film's_strain_energy_eV": 0.33, "film's_bonds_changed": "none", "gas's_atoms_from_its_centre_Å": "O 0.23 -0.57 -0.04; O -0.23 0.57 0.04", "film's_atoms_within_4_Å_of_that_centre": "H -1.64 -0.94 0.55; H 0.57 0.09 -2.21; H 0.81 -1.45 1.77; H 1.39 1.29 1.67; H 2.56 -0.68 -0.34; H -0.30 2.61 0.50; C -2.45 -1.24 -0.08; H -0.79 1.72 2.07; C 2.73 0.37 -0.53; Si 1.89 0.74 -2.14; H -1.41 -0.60 -2.61; Si 2.74 1.20 1.09; C 1.13 -1.30 2.80; Si -2.29 -1.59 -1.95; H 2.06 -2.66 -0.63; H -3.10 1.32 -0.88; C -0.37 1.77 3.07; C 0.16 3.56 0.27; H 0.60 2.75 -2.23; H -1.69 -1.90 2.59; C 1.66 2.59 -2.01; Si 0.36 0.16 3.73; Si -3.77 0.02 -0.59; H -0.56 0.67 -3.72"}}, "barrier_to_diffusion_eV": {"r²SCAN+rVV10": 0.94, "rev-vdW-DF2": 0.98, "PBE0-D3(BJ)": 0.9, "r²SCAN": 0.94}, "the_step_across_that_top_in_r²SCAN+rVV10": {"gas's_move_Å": 4.4, "film's_largest_move_Å": 0.3, "smallest_ring_found_that_the_gas_passes_through": "our search found none, but can miss a large one", "top_above_the_minima_on_its_two_sides,_at_the_relaxations'_settings_eV": [0.41, 0.38]}}}, "notes_on_the_results": {"doubts": ["At cell 2's highest top, the gas has taken 0.3 of an electron, so it's partly an ion, which semilocal functionals tend to favour.", "At cell 2's highest top, r²SCAN+rVV10's gap is only 0.22 eV, so another electronic state may be lower."]}, "run_times": ["r²SCAN+rVV10 relaxation and vibrations of the free gas, in VASP (2 atoms): 442 s on 16 vCPUs (AMD EPYC).", "single points in r²SCAN+rVV10, then rev-vdW-DF2, then r²SCAN, then PBE0-D3(BJ), in VASP, 16 runs (2 to 146 atoms): 340 to 3,489 s each on 16 vCPUs (AMD EPYC, Intel Xeon).", "r²SCAN+rVV10 relaxation of the film alone, in VASP, 7 runs (144 atoms): 176 to 392 s each on 16 vCPUs (AMD EPYC, Intel Xeon).", "the search for sites and paths with the learned potential PET-MAD-S 1.6, 5 runs (146 atoms): 2,291 to 10,414 s each on 16 vCPUs (AMD EPYC, Intel Xeon).", "r²SCAN+rVV10 relaxation of the gas at a site, in VASP, 12 runs (146 atoms): 339 to 1,199 s each on 16 vCPUs (AMD EPYC, Intel Xeon).", "r²SCAN+rVV10 search for the saddle at a top, in VASP, 13 runs (146 atoms): 740 to 1,970 s each on 16 vCPUs (AMD EPYC, Intel Xeon).", "r²SCAN+rVV10 relaxations from both sides of the highest top, in VASP, 5 runs (146 atoms): 1,954 to 8,328 s each on 16 vCPUs (AMD EPYC).", "single points in r²SCAN+rVV10, in VASP, 10 runs (144 atoms): 171 to 295 s each on 16 vCPUs (AMD EPYC, Intel Xeon).", "r²SCAN+rVV10 vibrations of the gas in the held film, in VASP, 10 runs (146 atoms): 1,005 to 2,538 s each on 16 vCPUs (AMD EPYC, Intel Xeon)."]}